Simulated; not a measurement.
{"title": "The residual resistivity of amorphous Ru45W30C25", "composition, at.%": {"Ru": 45.0, "W": 30.0, "C": 25.0}, "series": ["The residual resistivity of amorphous Ru–W–C with Ru:W about 3:2", "The residual resistivity of amorphous Ru–W–C with about 25 at.% C"], "method": "The Kubo–Greenwood formula, summed by our own script on the levels and velocities of plane-wave PAW DFT in VASP 6.6.1, in r²SCAN, PBEsol and LDA, all on structures that PBEsol relaxed at 520 eV on 2×2×2 k-points. Each method has one self-consistent run on each cell, on 8 other inequivalent k-points, at 400 eV, with a Gaussian smearing of 0.1 eV and the PBE PAW datasets C, Ru and W. The runs have no spin, and no moments were tried. A periodic cell conducts perfectly by itself, so each one's conductivity, as a mean over directions, was summed with an added scattering rate η of 0.1 to 0.5 eV (a Lorentzian's half width), and fitted to 1/(ρ + aη) + cη. The result is the cells' mean ρ, and the extrapolation is our own. The atoms are at rest, so it leaves out phonons, as well as grain boundaries, surfaces, spin–orbit coupling and localisation beyond the cell.", "structures found by": "Three glasses of 140 atoms in a cube were quenched on the learned potential PET-MAD-XS, which has no spin, with every mass set to 40 u. Each random packing was held at 4200 K for 4 ps, cooled to 1260 K at a fixed volume, in 20 ps, and then further at zero pressure. The learned potential PET-MAD relaxed its atoms, and PBEsol then relaxed those and its volume. That is a far faster quench than any real one, and a deposited film may be less dense, differently ordered, partly crystalline or of several phases.", "our tests": "We haven't tested the size of the glass's cell, or the speed of its quench.", "lab check": "This method missed its lab check on glasses. r²SCAN (or PBEsol, for one with moments) was off by a factor of 1.5 on average, where our limit for passing is 1.35, against the measured resistivities of 14 amorphous alloys of transition metals with Si, Al or N. It was too low for 12 of them, and sevenfold too low for the richest in Si. It also put two of Ti with Si in the wrong order, among three pairs that differ only in composition. All were of two elements, only one had N, and none had Cu, Ru, Rh, Ir, B, C, O or two transition metals.", "results": {"r²SCAN": {"the residual resistivity, in µΩ·cm": 146, "the same from each cell alone, µΩ·cm": [146, 145, 147], "the same from η of 0.2 to 0.6 eV, µΩ·cm": 144, "states at the Fermi level, per eV and atom": 0.61}, "PBEsol": {"the residual resistivity, in µΩ·cm": 140, "the same from each cell alone, µΩ·cm": [139, 140, 140], "the same from η of 0.2 to 0.6 eV, µΩ·cm": 139, "states at the Fermi level, per eV and atom": 0.65}, "LDA": {"the residual resistivity, in µΩ·cm": 139, "the same from each cell alone, µΩ·cm": [138, 139, 139], "the same from η of 0.2 to 0.6 eV, µΩ·cm": 137, "states at the Fermi level, per eV and atom": 0.66}}, "the methods' range, as % of their mean": 5, "each element's rough share of the states at the Fermi level within the atoms' spheres, in r²SCAN, %": {"Ru": 67, "W": 30, "C": 3}, "the relaxed cells, in PBEsol": {"density, g/cm³": 13.9, "shortest and typical distance from an atom of the first element to the nearest of the second, Å": {"C–C": [1.47, 2.96], "C–W": [2.0, 2.1], "C–Ru": [1.92, 2.04], "W–W": [2.58, 2.78], "W–Ru": [2.27, 2.58], "Ru–Ru": [2.42, 2.61]}}, "the first cell": {"vectors, Å": [[12.042, 0.0, 0.0], [0.0, 12.042, 0.0], [0.0, 0.0, 12.042]], "atoms, Å": [["C", 11.07, 6.63, 6.44], ["C", 3.68, 9.48, 2.47], ["C", 6.97, 7.08, 10.75], ["C", 6.21, 11.31, 3.94], ["C", 7.83, 1.68, 1.74], ["C", 4.81, 9.27, 8.8], ["C", 1.91, 4.73, 4.53], ["C", 9.55, 11.96, 4.45], ["C", 7.4, 7.81, 6.0], ["C", 8.3, 11.25, 11.89], ["C", 10.72, 2.1, 0.75], ["C", 7.5, 8.68, 1.3], ["C", 4.38, 1.58, 3.97], ["C", 10.98, 10.55, 2.45], ["C", 0.85, 11.53, 1.08], ["C", 2.76, 10.36, 11.0], ["C", 3.63, 2.57, 4.75], ["C", 0.71, 7.79, 9.81], ["C", 11.72, 10.47, 9.81], ["C", 4.81, 5.42, 5.29], ["C", 0.62, 6.88, 1.52], ["C", 2.69, 11.5, 5.74], ["C", 8.34, 3.63, 9.44], ["C", 9.6, 7.52, 10.07], ["C", 11.89, 3.02, 5.96], ["C", 8.72, 1.67, 7.03], ["C", 2.57, 3.98, 7.44], ["C", 10.22, 1.34, 10.15], ["C", 5.18, 0.64, 10.83], ["C", 10.51, 8.19, 0.76], ["C", 1.53, 11.6, 8.09], ["C", 10.08, 5.3, 8.48], ["C", 6.95, 2.84, 4.74], ["C", 3.49, 6.46, 9.25], ["C", 9.75, 7.73, 4.16], ["Ru", 6.33, 9.06, 10.14], ["Ru", 7.87, 4.55, 3.8], ["Ru", 1.45, 1.27, 1.62], ["Ru", 3.96, 10.02, 6.98], ["Ru", 4.41, 2.75, 6.7], ["Ru", 2.29, 10.89, 2.23], ["Ru", 1.45, 7.38, 11.65], ["Ru", 2.46, 2.75, 11.91], ["Ru", 9.67, 9.84, 3.86], ["Ru", 1.02, 2.64, 8.34], ["Ru", 0.69, 5.64, 3.31], ["Ru", 8.41, 5.25, 1.22], ["Ru", 8.81, 0.19, 2.63], ["Ru", 2.07, 5.71, 6.16], ["Ru", 12.02, 3.56, 1.49], ["Ru", 8.89, 11.62, 7.83], ["Ru", 0.86, 11.33, 11.2], ["Ru", 6.56, 10.32, 0.46], ["Ru", 10.15, 3.88, 11.77], ["Ru", 5.98, 5.86, 2.28], ["Ru", 9.8, 7.34, 8.01], ["Ru", 6.48, 4.24, 6.2], ["Ru", 5.93, 7.81, 0.33], ["Ru", 2.94, 7.74, 7.79], ["Ru", 4.08, 1.77, 1.94], ["Ru", 7.29, 6.22, 7.56], ["Ru", 4.85, 11.99, 5.29], ["Ru", 7.73, 11.43, 5.23], ["Ru", 3.48, 5.94, 3.61], ["Ru", 8.57, 9.29, 9.25], ["Ru", 10.66, 1.93, 7.14], ["Ru", 1.25, 10.06, 6.56], ["Ru", 1.92, 2.97, 5.8], ["Ru", 10.98, 9.8, 8.05], ["Ru", 4.28, 11.0, 9.73], ["Ru", 3.73, 8.29, 10.31], ["Ru", 6.73, 3.33, 1.76], ["Ru", 1.55, 7.85, 4.87], ["Ru", 6.45, 6.63, 4.81], ["Ru", 5.39, 1.35, 8.94], ["Ru", 8.88, 1.18, 11.95], ["Ru", 1.8, 5.31, 8.73], ["Ru", 5.51, 6.41, 9.59], ["Ru", 11.86, 0.32, 8.9], ["Ru", 11.41, 6.22, 9.82], ["Ru", 3.51, 0.14, 0.02], ["Ru", 0.33, 10.04, 3.9], ["Ru", 4.21, 4.25, 1.31], ["Ru", 3.87, 9.55, 0.47], ["Ru", 10.29, 3.97, 4.99], ["Ru", 0.68, 4.35, 10.95], ["Ru", 3.4, 5.25, 10.92], ["Ru", 6.37, 1.29, 3.45], ["Ru", 0.11, 9.61, 1.04], ["Ru", 2.37, 3.44, 3.11], ["Ru", 4.96, 2.81, 11.27], ["Ru", 11.21, 7.84, 2.69], ["Ru", 10.99, 0.04, 1.04], ["Ru", 11.35, 0.45, 3.64], ["Ru", 5.85, 8.19, 7.47], ["Ru", 3.8, 6.87, 1.08], ["Ru", 7.56, 3.31, 11.24], ["Ru", 7.27, 9.92, 2.92], ["W", 6.23, 0.92, 0.58], ["W", 3.04, 9.84, 4.5], ["W", 8.73, 3.87, 7.36], ["W", 9.37, 9.95, 1.07], ["W", 5.16, 8.19, 3.02], ["W", 11.12, 8.71, 10.8], ["W", 0.86, 0.66, 6.39], ["W", 7.01, 11.65, 10.27], ["W", 9.52, 2.88, 2.27], ["W", 8.83, 1.93, 4.88], ["W", 9.85, 11.28, 10.4], ["W", 1.87, 5.2, 1.03], ["W", 2.43, 0.75, 4.02], ["W", 5.16, 3.77, 3.89], ["W", 8.41, 1.62, 9.18], ["W", 6.24, 3.88, 8.91], ["W", 10.62, 3.37, 9.39], ["W", 12.02, 1.89, 11.19], ["W", 0.52, 7.49, 7.68], ["W", 1.61, 9.69, 9.24], ["W", 3.43, 0.47, 7.54], ["W", 0.06, 2.58, 3.87], ["W", 4.9, 11.24, 2.34], ["W", 10.24, 5.39, 3.01], ["W", 11.55, 4.75, 7.17], ["W", 11.1, 8.48, 5.6], ["W", 8.54, 9.3, 6.67], ["W", 2.32, 0.85, 9.84], ["W", 1.96, 8.16, 2.4], ["W", 6.02, 9.46, 5.28], ["W", 4.37, 5.34, 7.43], ["W", 6.03, 5.18, 11.77], ["W", 8.19, 7.35, 2.88], ["W", 4.07, 7.48, 5.58], ["W", 9.1, 6.37, 5.62], ["W", 11.1, 6.1, 0.44], ["W", 8.6, 7.54, 11.92], ["W", 6.37, 10.88, 7.7], ["W", 6.71, 1.52, 6.66], ["W", 8.46, 5.65, 9.81], ["W", 10.72, 11.24, 6.02], ["W", 3.45, 3.18, 9.26]]}, "notes_on_the_results": {"doubts": ["Up to 2 of a cell's light atoms ended within 1.6 Å of another, and so are bonded to each other."]}, "run_times": ["melting and quenching, on the learned potential PET-MAD-XS, 3 runs (140 atoms): 782 to 956 s each on 4 vCPUs (Intel Xeon).", "relaxations with the learned potential PET-MAD, and not DFT, 3 runs (140 atoms): 21 to 46 s each on 4 vCPUs (AMD EPYC, Intel Xeon).", "PBEsol relaxation, in VASP, 5 runs (140 atoms): 291 to 3,236 s each on 32 vCPUs (AMD EPYC, Intel Xeon).", "r²SCAN single point with optical matrix elements, in VASP, 3 runs (140 atoms): 1,279 to 1,681 s each on 32 vCPUs (AMD EPYC, Intel Xeon).", "PBEsol single point with optical matrix elements, in VASP, 3 runs (140 atoms): 750 to 1,090 s each on 32 vCPUs (AMD EPYC).", "LDA single point with optical matrix elements, in VASP, 3 runs (140 atoms): 826 to 1,256 s each on 32 vCPUs (AMD EPYC)."]}